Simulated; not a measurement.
{"formula": "Ag2Hg2Te3O12", "space_group": "P2_1/c", "property": "relaxed structure and formation energy", "method": {"name": "r²SCAN", "program": "our DFT code", "known_error": "On oxides and halides in our tests, it missed measured formation enthalpies by 0.07 eV per atom and volumes by 1% on average. Its competing phases and elements may have used any of our builds. Put on one zero, their energies agreed within 0.13 meV per atom in nine of ten, but about one magnetic run in fifty ended in another state."}, "notes": ["A learned potential took the relaxation's first steps, and DFT finished it. No distortion of lower symmetry was looked for, except any that an order of spins or orbitals brings, so the crystal may be unstable against one.", "The values with spin–orbit coupling rest on a further run, with no atom moved. All the others leave it out. In our tests on six compounds, our DFT code and VASP differed by 0.01 eV per atom on average in the coupling's effect on the formation energy.", "The hull is built from a list of measured and predicted phases of these elements, in the same method. Most of those were relaxed by a learned potential and then loosely by DFT, which in a few left the potential's cell as it was.", "In our tests the cohesive energies of 22 transition metals missed by 0.4 eV per atom on average, and a compound carries its elements' errors in proportion.", "A label such as Te1 counts that element's sites, in the structure's order.", "Our list of phases has no other structure of this formula, so none was compared.", "r²SCAN puts Cu's and Ag's filled d levels too high, so such a compound's gap is typically 0.8 to 1.5 eV too narrow, and can close."], "caution": "Some of these results are doubtful; see the notes after them.", "values": {"formation_energy_eV_per_atom": -0.777, "energy_above_hull_meV_per_atom": 0, "cohesive_energy_eV_per_atom": 3.28, "band_gap_eV": 0.55, "gap_is_direct": true, "least_direct_gap_eV": 0.55, "density_g_per_cm3": 7.48, "volume_Å3_per_atom": 13.92, "magnetic_order": "none", "formation_energy_with_spin_orbit_eV_per_atom": -0.763, "band_gap_with_spin_orbit_eV": 0.5, "least_direct_gap_with_spin_orbit_eV": 0.5, "dimensions_of_bonding": 3, "is_polar": false, "nearest_neighbours_Å": {"Te–O": 1.85, "Hg–O": 2.06, "Ag–O": 2.35}, "neighbours": {"Ag": "6 O at 2.35 to 2.81 Å [3 more O at 3.36 to 3.45 Å]", "Hg": "5 O (2 at 2.06 to 2.07 and 3 at 2.53 to 2.84 Å, the nearest two 177° apart) [1 more O at 2.99 Å]", "Te1 and Te2": "6 O at 1.85 to 1.98 Å [TeO₆ octahedron, angles 79 to 99°]", "O1": "1 Te at 1.92 Å, 2 Hg at 2.06 and 2.84 Å and 1 Ag at 2.56 Å", "O2": "2 Te at 1.96 and 1.98 Å (131° apart) and 1 Ag at 2.64 Å", "O3": "1 Te at 1.85 Å, 2 Ag at 2.39 and 2.41 Å and 1 Hg at 2.53 Å", "O4": "2 Te at 1.96 Å (132° apart)", "O5": "1 Te at 1.89 Å, 1 Hg at 2.07 Å (Te–O–Hg 116°) and 1 Ag at 2.35 Å", "O6": "2 Te at 1.97 and 1.98 Å (101° apart), 1 Hg at 2.74 Å and 1 Ag at 2.81 Å"}, "shortest_distances_of_other_pairs_Å": {"Ag–Ag": 3.39, "Ag–Hg": 3.53, "Hg–Hg": 3.84}, "lowest_mixture_of_other_formulas": [{"formula": "HgTeO4", "space_group": "P2_1/c", "share_of_atoms": 0.632, "formation_energy_eV_per_atom": -0.825, "structure_is_by_analogy": true}, {"formula": "Ag2TeO4", "space_group": "C2/c", "share_of_atoms": 0.368, "formation_energy_eV_per_atom": -0.679, "structure_is_from": "the Materials Project"}], "energy_above_that_mixture_meV_per_atom": -5}, "measured": ["Measured at 295 K: a = 6.466 Å, b = 6.162 Å, c = 14.129 Å and β = 112.60° (Weil, Acta Crystallographica C, 2005; COD 2015215). The relaxed volume is 1.8% larger. In the measured cell, the relaxed fractional coordinates put every atom within 0.07 Å of its measured place.", "Measured: volume 13.68 Å³/atom (295 K, diffraction)."], "structure": {"cell": {"a": 6.496, "b": 6.185, "c": 14.323, "beta": 113.15}, "sites": [["Ag", "4e", 0.1017, 0.1365, 0.2923], ["Hg", "4e", 0.2965, 0.5438, 0.1008], ["Te", "2a", 0, 0, 0], ["Te", "4e", 0.4081, 0.5951, 0.3933], ["O", "4e", -0.0025, 0.218, 0.4433], ["O", "4e", 0.1183, 0.6311, 0.4065], ["O", "4e", 0.2623, 0.0324, 0.7674], ["O", "4e", 0.2924, 0.061, 0.108], ["O", "4e", 0.3983, 0.614, 0.8513], ["O", "4e", 0.449, 0.1865, 0.9626]], "relaxed_in": "r²SCAN", "before_relaxation": {"source": "a measured one from the Crystallography Open Database", "space_group": "P2_1/c", "cell": {"a": 6.466, "b": 6.162, "c": 14.129, "beta": 112.6}, "sites": [["Ag", "4e", 0.1065, 0.1309, 0.2902], ["Hg", "4e", 0.2933, 0.5423, 0.0992], ["Te", "2a", 0, 0, 0], ["Te", "4e", 0.4102, 0.5939, 0.3924], ["O", "4e", 0.0014, 0.2177, 0.4445], ["O", "4e", 0.1198, 0.6278, 0.4059], ["O", "4e", 0.2674, 0.0316, 0.7657], ["O", "4e", 0.29, 0.0602, 0.1091], ["O", "4e", 0.4025, 0.6147, 0.8519], ["O", "4e", 0.451, 0.1875, 0.9626]]}}, "notes_on_the_results": {"notes": ["With a gap as narrow as this crystal's, r²SCAN can put the wrong valley lowest, as it does in Ge.", "Through its 6 O, Ag shares edges with 2 Hg and 2 Te, and corners with 2 Ag (Ag–O–Ag 90°), 2 Hg and 4 Te. Through its 5 O, Hg shares edges with 2 Ag and 1 Hg, and corners with 2 Ag and 6 Te. Through its 6 O, Te1 shares corners with 4 Ag, 4 Hg and 4 Te (Te–O–Te 131 to 132°). Through its 6 O, Te2 shares edges with 2 Ag and 1 Te, and corners with 2 Ag, 4 Hg and 2 Te (Te–O–Te 131 to 132°).", "The formation energy is relative to fcc Ag, solid Hg, trigonal Te and O₂ molecules.", "The relaxed crystal is itself among the listed phases, one from the Materials Project, and the Materials Project or the COD lists a sample in its space group.", "No lower state came from starting with parallel or opposed spins.", "The band gap is direct, at Γ.", "Spin–orbit coupling changes the gap by at most a third, and on average narrows the direct gaps by under a third of the least one, so the bands are taken not to be inverted by it. Its band edges weren't searched for again with spin–orbit coupling, so its gap with that may be too wide."]}, "run_times": {"relaxation_and_ground_state": ["The learned potential PET-MAD, first guess at the structure, which DFT may not use (38 atoms): 15 s on 4 vCPUs (AMD EPYC).", "Our DFT code, r²SCAN single point, 4 runs (38 atoms): from 13 s (18 k-points, spin-polarised) to 36 s (96 k-points) on 16 vCPUs, summing to 87 s.", "Our DFT code, r²SCAN single point, 2 runs (38 atoms, 24 k-points): 20 s (light settings) and 28 s on 4 vCPUs (AMD EPYC).", "Our DFT code, r²SCAN relaxation (38 atoms, 40 k-points, 7 steps): 23 s on 16 vCPUs (AMD EPYC).", "Our DFT code, r²SCAN single point with band energies, 2 runs (38 atoms, 50 k-points): 14 s (bands at 5 k-points) and 43 s (bands at 91 k-points) on 16 vCPUs (AMD EPYC).", "Our DFT code, r²SCAN+SOC single point with band energies (38 atoms, 24 k-points, bands at 12 k-points): 43 s on 16 vCPUs (AMD EPYC).", "Together these used 60 vCPU-minutes."]}}